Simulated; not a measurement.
{"formula": "MnP4O11", "space_group": "P-1", "property": "magnetocrystalline anisotropy and orbital moments", "method": {"name": "r²SCAN with spin–orbit coupling, in the projected form, by second variation, without the spins' canting", "program": "dft", "known_error": "On insulators with first-row d³ or high-spin d⁵ ions in our tests, it missed the measured anisotropy by up to 0.35 meV per magnetic atom. On eight of those in the DFT code, second variation missed by up to 0.13 meV, which was half of that crystal's measured value, and gave the wrong sign for one with a tiny anisotropy. r²SCAN has no unique form for spins that can tilt. On 60 random magnets with small cells, in the DFT code but with older PAW data and coarser k-meshes, the spin–orbit part in its multicollinear form, which we trust less, differed from the projected form's by a median of 21%, and had the other sign for 6."}, "notes": ["These values belong to the calculated collinear order, which may well not be the real one, and another order would have others.", "The anisotropy is for 0 K, and includes the dipolar energy.", "The remaining notes are on the crystal's structure and ground state.", "In our tests on oxides of divalent Mn or Ni, the gap in r²SCAN with a U was mostly too narrow, by up to 1.8 eV.", "r²SCAN+U can choose the wrong magnetic order, or give one to a crystal that really has none."], "caution": "The crystal's structure or ground state is in some doubt; see the notes after the results.", "structure": {"cell": {"a": 9.302, "b": 9.344, "c": 10.799, "alpha": 108.8, "beta": 108.62, "gamma": 90.41}, "sites": [["Mn", "2i", 0.2245, 0.2664, 0.4933], ["Mn", "2i", 0.2556, 0.7671, 0.0214], ["P", "2i", 0.0868, 0.4454, 0.7501], ["P", "2i", 0.1022, 0.2339, 0.9119], ["P", "2i", 0.1055, 0.9114, 0.768], ["P", "2i", 0.2344, 0.5807, 0.3919], ["P", "2i", 0.261, 0.9161, 0.5608], ["P", "2i", 0.4139, 0.0955, 0.2802], ["P", "2i", 0.4327, 0.245, 0.0777], ["P", "2i", 0.4447, 0.5764, 0.2355], ["O", "2i", 0.0277, 0.7542, 0.0394], ["O", "2i", 0.0469, 0.1776, 0.2969], ["O", "2i", 0.0785, 0.335, 0.6138], ["O", "2i", 0.0899, 0.5365, 0.2559], ["O", "2i", 0.0929, 0.0905, 0.7833], ["O", "2i", 0.1422, 0.3677, 0.8688], ["O", "2i", 0.1773, 0.5967, 0.8141], ["O", "2i", 0.1909, 0.8642, 0.654], ["O", "2i", 0.1893, 0.03, 0.5037], ["O", "2i", 0.2134, 0.9143, 0.9032], ["O", "2i", 0.2297, 0.5131, 0.4954], ["O", "2i", 0.2525, 0.2397, 0.0367], ["O", "2i", 0.2584, 0.7614, 0.4427], ["O", "2i", 0.2967, 0.9625, 0.2013], ["O", "2i", 0.3225, 0.6074, 0.124], ["O", "2i", 0.3688, 0.5345, 0.3375], ["O", "2i", 0.388, 0.2316, 0.384], ["O", "2i", 0.4147, 0.3171, 0.6804], ["O", "2i", 0.4336, 0.9698, 0.6467], ["O", "2i", 0.4756, 0.1483, 0.1745], ["O", "2i", 0.4915, 0.1966, 0.9621], ["O", "2i", 0.4975, 0.4121, 0.1751]], "relaxed_in": "r²SCAN+U (U = 1.7 eV on Mn)", "starting_structure": "a measured one from the Crystallography Open Database"}, "values": {"anisotropy_constant_MJ_per_m3": 0.01, "anisotropy_energy_meV_per_magnetic_atom": 0.013, "easy_axis": "[1 0.88 −0.01]", "hard_axis": "[0.36 0.40 1]", "direction_is_clear_of_the_known_error": false}, "ground_state": {"method": "r²SCAN+U", "program": "dft", "energy_above_hull_meV_per_atom": 5, "magnetic_order": "ferrimagnetic", "kind_of_order_is_decided_in_this_method": false}, "notes_on_the_results": {"notes": ["In the calculated order, spins are opposed in all of the Mn1–Mn2 pairs at 5.78 Å and in all at 5.83 Å. An element's sites are numbered as they come in the structure. The real crystal's pattern can be another.", "Spin–orbit coupling is added to the collinear state by second variation. In r²SCAN the spin moments within atomic spheres are Mn1 4.25, Mn2 −4.24 μB. This calculation leaves out the U, so its moments and gap differ from the ground state's. Without spin–orbit coupling, and on a rough k-mesh, the gap is about 3.5 eV.", "The easiest direction comes out as [1 0.88 −0.01]. Spins along [−0.91 1 −0.03] cost 0.0131 meV per magnetic atom more, and along [0.36 0.40 1], the hardest, 0.0224. The barrier between the first two is K = 0.0100 MJ/m³. K is less than semilocal functionals usually miss by in an insulator, so which direction is easier isn't settled.", "In meV per magnetic atom, the energy along [−0.91 1 −0.03] less that along [1 0.88 −0.01] is made of +0.0069 from spin–orbit coupling in second variation and +0.0062 from the dipolar fields between the atoms (without a sample's shape). Half the change in each element's spin–orbit energy is Mn +0.0042, P +0.0018, O +0.0009. That splits what two elements cause together equally between them, and would add up to the first part if second order were exact.", "Orbital moments projected on orthogonalised (Löwdin) atomic orbitals are all under 0.002 μB.", "The dipolar part is summed over the spin density of the run without spin–orbit coupling. It leaves out each atom's field on itself, taking an atom to be all the points that lie nearest to it. With touching spheres as the atoms, it would be +0.0065 meV per magnetic atom, in place of +0.0062.", "In its projected form, r²SCAN sees the spin density only along the direction that is being tested, so a tilt of the spins away from that direction has no exchange field. Symmetry lets the spins cant when they lie along some of these directions. The projected form leaves out the energy of that canting, which can exceed the whole anisotropy, and reverse its sign. Second variation in the multicollinear form, which includes canting but can also give an ion a false anisotropy, above all one of spin ½, would make the whole energy along [−0.91 1 −0.03] less that along [1 0.88 −0.01] +0.0140 meV per magnetic atom, in place of +0.0131.", "The finest k-mesh has 144 points, with a smearing of 0.05 eV. The directions are compared by their free energies at that smearing. The PAW data and the cutoff, of 594 eV, are the defaults of the DFT code.", "The remaining notes are on the crystal's structure and ground state.", "The crystal lies 5 meV per atom above another structure of this formula, a measured one (COD 8104075) in space group P2_1/c.", "The magnetic order is undecided, since the lowest states are too close to rank with confidence. Its opposed Mn moments are equal, as in an antiferromagnet, and it counts as ferrimagnetic only because no symmetry relates their sites."]}, "run_times": {"this_property": ["r²SCAN single point (64 atoms, 18 k-points, spin-polarised): 1.7 min on 16 vCPUs (Intel Xeon).", "NumPy and SciPy, dipolar sum over the spin density: 56 s on 16 vCPUs (Intel Xeon).", "r²SCAN single point with force-theorem magnetic anisotropy, continued from the converged state, 3 runs (64 atoms, 18 k-points, spin-polarised): from 78 s to 8.1 min (144-point k-mesh for the non-self-consistent bands) on 16 vCPUs (Intel Xeon), summing to 17 min.", "Together these used 5.2 vCPU-hours."]}}